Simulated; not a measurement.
{"formula": "NiB", "space_group": "Cmcm", "property": "vacancy", "of": {"defect": "B vacancy", "charge": 0}, "method": {"name": "r²SCAN supercell, relaxed in a fixed cell", "program": "dft", "known_error": "In 25 pure metals the vacancy's energy was 0.3 eV from the measured one on average and up to 1.1 eV off; no alloy or metallic compound was checked, and of magnetic compounds only two oxides, whose O vacancies were 0.3 and 0.9 eV too high."}, "notes": ["It is in a supercell of 96 atoms that repeats every 9.4 Å."], "caution": "Some of these results are doubtful; see the notes after them.", "values": {"formation_energy_with_its_atom_put_in_its_element_eV": 0.09, "the_same_with_no_atom_moved_eV": 0.28, "element_as": "α-rhombohedral B (space group R-3m)", "change_of_net_moment_muB": 0.0}, "structure": {"cell": {"a": 2.917, "b": 7.308, "c": 2.964}, "sites": [["Ni", "4c", 0, 0.1467, 0.25], ["B", "4c", 0, 0.432, 0.25]], "relaxed_in": "r²SCAN", "starting_structure": "a measured one from the Crystallography Open Database"}, "ground_state": {"method": "r²SCAN", "program": "dft", "energy_above_hull_meV_per_atom": 2, "magnetic_order": "none"}, "notes_on_the_results": {"notes": ["Relaxing moves the nearest atoms: 2 B by 0.05 Å inwards on average; 1 Ni by 0.05 Å outwards.", "A learned potential (PET-OMat) gave DFT its first guess, and found no other low minimum by pushing the atoms around this vacancy.", "The crystal lies above a mixture that has elemental B, so B's chemical potential in it may be above the element's, which would raise the energy by as much."]}, "run_times": {"this_property": ["The learned potential PET-OMat, relaxations of a supercell with a vacancy (95 atoms, 1 defect position): 27 s on 16 vCPUs (Intel Xeon).", "r²SCAN relaxation in a fixed cell, 2 runs (3×3×3 k-mesh): 77 s (96 atoms, 4 steps) and 80 s (95 atoms, 5 steps) on 16 vCPUs (AMD EPYC).", "r²SCAN single point, 5 runs: from 18 s (4 atoms, 4,608 k-points) to 4.0 min (95 atoms, 192 k-points) on 16 vCPUs (AMD EPYC), summing to 9.6 min.", "r²SCAN single point (4 atoms, 648 k-points): 5 s on 4 vCPUs (AMD EPYC).", "Together these used 3.4 vCPU-hours.", "Its runs, timed or not, include those on the perfect crystal, but not any shared ones behind its element's energy."]}}